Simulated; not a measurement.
{"formula": "LaZnGa6", "space_group": "P4/mmm", "property": "optical response and colour of a metal", "method": {"name": "r²SCAN", "program": "dft", "known_error": "In our tests on 21 metals, its reflectance near 633 nm missed the measured one by 4 percentage points in the median, but by 19 to 28 in copper, TiN and AuAl₂, and in an earlier test by 38 in VN."}, "notes": ["The spectrum is that of independent particles, without local fields or spin–orbit coupling. The free electrons' damping isn't calculated, but taken as 0.1 eV. The transitions between bands are smeared by 0.1 eV, and their lifetimes, which would smooth peaks and dips, are left out.", "A reflectance is a flat surface's at normal incidence, and the colour is that of its mirror reflection in daylight. They and ε are means over polarisations. The film is free-standing and has that mean ε, and the sunlight is AM1.5G. The sphere is far smaller than the wavelength, and a value for a range is a mean over photon energy. The dip is the lowest clear local minimum from 390 to 750 nm, and its place is only rough.", "r²SCAN misplaces the f levels of La, so the transitions from or to them are unreliable.", "The lowest plasmon is taken as the first energy at which ε₁ rises through zero with an ε₂ under 2, or under 5 if that zero is sharp. The strongest peak of energy loss can lie far higher. Over 8 eV ε₁ often grazes zero, so the plasmon can be many eV wide, and another zero could have counted. Its energy hasn't been tested against measurement."], "values": {"unscreened_plasma_energy_of_free_electrons_eV": 6.07, "least_unscreened_plasma_energy_over_polarisations_eV": 3.19, "polarisation_of_plasmon_and_onset": "across c", "lowest_plasmon_eV": 13.9, "interband_onset_eV": null, "reflectance_percent": {"450 nm": 65, "550 nm": 60, "633 nm": 60, "650 nm": 61}, "permittivity_at_633_nm": {"ε1": -2.3, "ε2": 23}, "dip_in_reflectance": {"wavelength_nm": 520, "reflectance_percent": 59}, "interband_ε2": {"0.5 eV": 73, "0.75 eV": 44, "1 eV": 34, "1.25 eV": 30, "1.5 eV": 24, "2 eV": 23, "3 eV": 21, "5 eV": 6.6}, "plasmonic_quality_−ε1/ε2_at_633_nm": 0.1, "colour_CIELAB": {"L*": 82, "a*": 2, "b*": -4, "C*": 4}, "sunlight_absorbed_by_an_opaque_piece_percent": 32, "daylight_through_a_10_nm_film_percent": 18, "width_of_hyperbolic_range_eV": 0.0, "absorption_of_a_small_sphere_in_water_um2_per_um3": {"400 to 700 nm": 10, "700 to 1350 nm": 3.5}, "mean_interband_ε2_from_800_to_2500_nm": 37}, "structure": {"cell": {"a": 4.556, "c": 7.491}, "sites": [["La", "1a", 0, 0, 0], ["Zn", "1b", 0, 0, 0.5], ["Ga", "2h", 0.5, 0.5, 0.1631], ["Ga", "4i", 0, 0.5, 0.3271]], "relaxed_in": "r²SCAN", "starting_structure": "a calculated one from the Alexandria database"}, "ground_state": {"method": "r²SCAN", "program": "dft", "energy_above_hull_meV_per_atom": 0, "magnetic_order": "none"}, "notes_on_the_results": {"notes": ["The free electrons' plasma energy is 6.07 eV (7.1 across c and 3.2 along c). The plasmon is given for light polarised across c, where the crystal conducts best. With the transitions between bands, the lowest plasmon lies at 13.90 eV, where that polarisation's ε₁ rises through zero and ε₂, with the free electrons' part, is 0.18.", "Up to 8 eV, the mean ε₂ of the transitions between bands has a local peak of 28 at 2.6 eV. For light polarised across c, the ε₂ of the transitions between bands is already over 1 at 0.3 eV, the lowest energy that is looked at, so no onset is given. A clear window, in which it stays under 1 just above the plasmon, is looked for only where the plasmon lies under 5 eV.", "At 633 nm, by axis, ε is −8.1 + 22i across c and 9.4 + 27i along c. Depending on the polarisation, it reflects 63% across c and 54% along c, a contrast of 9 points.", "The absorption of a small sphere of it in water has no strong, clear peak between 0.5 and 5 eV, but rises to 54 μm² per μm³ by 5 eV. The sphere's plasmon needs ε₁ near −3.5 and a small ε₂.", "From 0.52 eV to 2.67 eV, ε₁ is negative for one polarisation and positive for another. But to count as hyperbolic it has to be larger in size than ε₂ in both, and no such range is 0.05 eV wide. Within that stretch it comes nearest at 1.52 eV, where ε is −22 + 23i across c and 14 + 29i along c."]}, "run_times": {"this_property": ["r²SCAN single point with independent-particle optics (8 atoms, 384 k-points, 58 empty bands, k·p interpolation between the k-points): 16 min on 4 vCPUs (AMD EPYC)."]}}